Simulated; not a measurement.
{"property": "binding of a point defect to a dislocation", "host": "ZnTe", "host_structure": "zinc-blende", "dislocation": "30° Shockley partial", "burgers_vector": "1/6⟨112⟩, 2.50 Å long", "line": "⟨110⟩", "glide_plane": "{111}", "core": "Zn core", "form": "glide set, unreconstructed", "defect": "Hg in place of Zn", "series": ["Substitutes for Zn, and its vacancy, at the 30° Shockley partial (Zn core) in ZnTe, by defect", "Hg in place of Zn at the dislocations of ZnTe, by dislocation"], "definition": "The defect's energy in the perfect crystal less that at its best place found at the core, each over the same cell without it, so that a positive value means attraction. The defect is defined by the atoms added and removed, and may take any shape. The main value has the Fermi level at the middle of each method's own gap, and on each side the charge that HSE06 makes stable there, among those found. The cores' own bands keep their filling.", "cell": "A periodic cell of 576 atoms, 17.3 Å long along the line, has two straight dislocations of opposite sign, joined by a ribbon of intrinsic stacking fault. Each lies 21 Å from the nearest other, and the cell was strained to cancel its mean stress, except along the line. The two cores are chemically unlike, and can carry opposite charges, which shifts each one's electrostatic potential. One dislocation takes the defect.", "method": "Plane-wave PAW DFT in our DFT code, at 0 K, with no vibrations or spin–orbit coupling. Every run has a cutoff of 330 eV (the middle of its fade, and below the program's default for many elements), with our DFT code's larger frozen core for Te, and Gaussian smearing of 0.01 eV. r²SCAN relaxed the structures, at its own lattice. The values in HSE06 and a dielectric-dependent r²SCAN hybrid (12.7% exact exchange, which is 1/ε∞ in r²SCAN) are single points on those. Each supercell's energy follows our DFT code's search for lower electronic states, magnetic ones included. The reference is a perfect supercell of 576 atoms with the same length along the line. Forces are under 0.02 eV/Å, at the k-point (¼, ¼, ¼). Charged cells have Kumagai and Oba's correction, with r²SCAN's static permittivity (a mean of 10.5), and the two cells are aligned by the potential at the atoms farthest from the cores. A charge counts only where our own test finds its carriers bound to the defect, and not spread through the cell or along a core. A carrier that only a hybrid's own relaxation would trap is missed.", "search": "At the core the learned potential PET-MAD made 56 relaxations, from unlike sites and from random leaps. At each charge of the main search another learned potential relaxed 36 starts. DFT relaxed 14 structures: the lowest of those and some sites picked for their strain or bonding, and at other charges its own lowest and some with a bond opened. The perfect crystal was searched likewise, with 7 in DFT.", "known_errors": "This kind of calculation missed its small check against measurements. In Si, r²SCAN binds neutral O 44% and neutral B 90% more strongly than measured, and neutral Au 53% more weakly, though measurements average over sites. A weaker check of sites, mostly against images of nitride alloys, passed with 9 of 10: in eight cases in GaN, AlN and diamond (four from one experiment) r²SCAN puts the solute on the observed side of the core, as its size alone would, and in GaN it picks the dislocation that gathers more Al, but not the one that gathers more Mg. Binding energies in other hosts, and the charge levels, are unchecked. In 15 repeats, a cell with 1.8 times the atoms changed r²SCAN's binding by 0.025 eV (3%) on average, and by up to 0.08 eV (20%) for a charged dopant in GaAs. In 5, a longer line changed it by 0.016 eV (1%) on average. In 29 random cases, two searches from different seeds, one twice as wide and neither with exchanges of atoms, gave main values within 0.05 eV in 25. For a vacancy and an interstitial in SiC they differed by 0.6 and 0.7 eV (19 and 66%). In 6 cases the energy at some charge differed by over 0.1 eV, so the other charges and the levels are less sure. On 67 bindings in 14 semiconductors, r²SCAN in VASP differed by 0.024 eV (2%) on average, and at most by 0.18 eV (43%), for Cu in InP. That leaves out five in which VASP ended in another spin state, and those in which it gave no value. In 58 tests of r²SCAN, PBEsol and RPBE on small cells, these settings gave forces within 0.5% of those at 600 eV with the default cores.", "charge": {"at_the_core": 0, "in_the_perfect_crystal": 0}, "binding_energy_eV": {"r²SCAN": 0.22, "HSE06": 0.21, "dielectric-dependent r²SCAN hybrid": 0.22}, "by_charge": {"+2": {"r²SCAN at the core": "leaves holes in a band", "r²SCAN in the perfect crystal": "leaves holes in a band"}, "0": {"r²SCAN at the core": "3 Te at 2.72–2.74 Å, 0.0 μB", "r²SCAN in the perfect crystal": "4 Te at 2.80 Å, 0.0 μB", "binding_eV": {"r²SCAN": 0.22, "HSE06": 0.21}}, "−1": {"r²SCAN at the core": "1 Zn + 3 Te at 2.68–2.97 Å, 1.0 μB", "r²SCAN in the perfect crystal": "leaves electrons in a band"}, "−2": {"r²SCAN at the core": "1 Zn + 3 Te at 2.49–3.09 Å, 0.0 μB", "r²SCAN in the perfect crystal": "3 Zn + 6 Te at 2.83–3.53 Å, 0.0 μB, and metastable, as freeing carriers to a band gains 0.64 eV"}}, "charge_levels": {"about": "Transitions between the charges that count, in eV above the perfect crystal's valence edge, so with no shallow, hydrogen-like ones. HSE06 has only the charges that r²SCAN makes stable, or nearly so, in or near its gap, at the core or in the crystal. The core's are given only within the window in which the clean core stays neutral, as judged by the clean array's bands and by opening or forming a bond to trap two carriers, with like trials of one.", "r²SCAN": {"crystal's_gap": 1.8, "in_the_perfect_crystal": "none found", "window": [0.44, 1.04], "at_the_core": {"0/−2": 0.85}, "binding_eV_with_the_Fermi_level_at_the_window's_ends": [0.22]}, "HSE06": {"crystal's_gap": 2.24, "in_the_perfect_crystal": "none found", "window": [0.5, 1.39], "at_the_core": {"0/−2": 1.21}, "binding_eV_with_the_Fermi_level_at_the_window's_ends": [0.21]}}, "by_place": {"about": "r²SCAN's binding at each unlike place that it relaxed, with the charge 0 there and in the perfect crystal.", "columns": ["x from the core's middle (Å)", "y", "the clean site's volume (% over the crystal's)", "nearest atoms", "binding (eV)"], "rows": [[0.0, 0.1, 14.9, "3 Te at 2.72–2.74 Å", 0.22], [1.9, -3.8, 4.2, "4 Te at 2.79–2.91 Å", 0.11], [-10.7, -10.7, 0.0, "4 Te at 2.80–2.81 Å", 0.0, "between the dislocations"], [-1.3, 3.6, -2.4, "4 Te at 2.75–2.84 Å", -0.06]]}, "structures_in_r²SCAN": {"about": "Of the main states. Atoms are given in Å from the guest, with z along the line, and at the core y normal to {111}. The crystal's nearest neighbours are 2.65 Å apart. A Löwdin charge depends on its basis, and suits only a comparison of the two places.", "clean_core": {"period_ang": 4.32, "in_8.65_ang_of_line": {"rings_of_3_4_5_or_7_atoms": {}, "atoms_without_their_four_usual_neighbours": {"Zn bonded to 3 Te": 2}}, "shortest_and_longest_bonds_ang": {"Zn–Te": [2.56, 2.72]}, "least_and_greatest_bond_angle_deg": [93, 125]}, "at_the_core": {"ang_from_the_core's_middle": 0.1, "side": "level with its middle", "clean_site's_Voronoi_volume_percent_over_the_crystal's": 14.9, "clean_site's_neighbours": {"Te": 3}, "nearest_atoms": "3 Te at 2.72–2.74 Å", "ang_off_its_site": 0.04, "host_atoms_that_moved_over_0.3_bonds": 0, "Lowdin_charge_e": 0.93, "moment_added_to_the_cell_muB": 0.0, "atoms": ["Hg 0.00 0.00 0.00", "Te -2.36 -1.21 0.59", "Te 2.36 -1.22 -0.62", "Te 0.01 2.74 0.05", "Zn 3.54 -0.20 1.60", "Zn -3.54 -0.19 -1.63", "Zn -1.30 3.47 -2.10", "Zn 2.54 3.44 -0.22", "Zn 0.00 0.04 4.30", "Zn 0.00 0.05 -4.32", "Zn -1.30 3.48 2.25", "Zn -1.96 -3.86 0.86", "Zn 1.97 -3.88 -0.90", "Te 2.19 -1.15 3.71", "Zn -3.54 -0.19 2.74", "Te -2.20 -1.13 -3.74", "Zn 3.53 -0.19 -2.77"]}, "in_the_perfect_crystal": {"nearest_atoms": "4 Te at 2.80 Å", "ang_off_its_site": 0.0, "host_atoms_that_moved_over_0.3_bonds": 0, "Lowdin_charge_e": 1.01, "moment_added_to_the_cell_muB": 0.0, "relaxation_volume_from_the_cell's_pressure_ang3": 12.2, "atoms": ["Hg 0.00 0.00 0.00", "Te 1.32 -0.94 2.28", "Te 1.32 -0.94 -2.29", "Te 0.00 2.80 0.00", "Te -2.64 -0.94 0.00", "Zn 0.00 0.00 4.36", "Zn 0.00 0.00 -4.36", "Zn 2.52 3.56 0.00", "Zn -1.26 3.57 2.19", "Zn -1.26 3.57 -2.19", "Zn -3.78 0.00 2.18", "Zn -3.78 0.00 -2.18", "Zn 3.79 0.00 -2.18", "Zn 3.79 0.00 2.18", "Zn -2.52 -3.57 0.00", "Zn 1.26 -3.57 -2.18", "Zn 1.26 -3.57 2.18"]}}, "run_times": ["r²SCAN relaxation of the host alone in the dipole's cell, with a search for lower electronic states, in our DFT code (576 atoms): 57 s on one H100.", "a search of a defect's sites and shapes, with the learned potential PET-MAD, 2 runs (576 atoms): 201 to 290 s each on 16 vCPUs (AMD EPYC 9755).", "r²SCAN relaxation of the defect in the dipole's cell, with a search for lower electronic states, in our DFT code, 14 runs (576 atoms): 54 to 344 s each on one H100.", "relaxations with a learned potential, and not DFT, 8 runs (576 atoms): 2 to 15 s each on one shared H100.", "r²SCAN relaxation of the host after the guest has left, in the dipole's cell, with a search for lower electronic states, in our DFT code, 5 runs (576 atoms): 54 to 91 s each on one H100.", "HSE06 single point of the defect in the dipole's cell, with a search for lower electronic states, in our DFT code, 3 runs (576 atoms): 125 to 143 s each on one H100.", "HSE06 single point of the host alone in the dipole's cell, with a search for lower electronic states, in our DFT code (576 atoms): 124 s on one H100.", "r²SCAN relaxation of carriers that the clean core traps, in the dipole's cell, with a search for lower electronic states, in our DFT code, 6 runs (576 atoms): 71 to 359 s each on one H100.", "HSE06 single point of carriers that the clean core traps, in the dipole's cell, with a search for lower electronic states, in our DFT code, 3 runs (576 atoms): 129 to 148 s each on one H100.", "dielectric-dependent r²SCAN hybrid single point of the defect in the dipole's cell, with a search for lower electronic states, in our DFT code (576 atoms): 181 s on one H100.", "dielectric-dependent r²SCAN hybrid single point of the host alone in the dipole's cell, with a search for lower electronic states, in our DFT code (576 atoms): 190 s on one H100.", "r²SCAN relaxation of the host alone in the perfect supercell, with a search for lower electronic states, in our DFT code (576 atoms): 49 s on one H100.", "r²SCAN relaxation of the defect in the perfect supercell, with a search for lower electronic states, in our DFT code, 7 runs (576 atoms): 54 to 127 s each on one H100.", "HSE06 single point of the defect in the perfect supercell, with a search for lower electronic states, in our DFT code, 2 runs (576 atoms): 142 to 152 s each on one H100.", "HSE06 single point of the host alone in the perfect supercell, with a search for lower electronic states, in our DFT code (576 atoms): 127 s on one H100.", "dielectric-dependent r²SCAN hybrid single point of the defect in the perfect supercell, with a search for lower electronic states, in our DFT code (576 atoms): 185 s on one H100.", "dielectric-dependent r²SCAN hybrid single point of the host alone in the perfect supercell, with a search for lower electronic states, in our DFT code (576 atoms): 191 s on one H100."]}